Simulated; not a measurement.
{"formula": "Ba2SbAt", "space_group": "R-3m", "property": "Mössbauer parameters", "of": {"nucleus": "121Sb"}, "method": {"name": "r²SCAN+rVV10", "program": "dft", "known_error": "In our tests its isomer shifts missed 16 measured ones by 0.5 mm/s on average, and its quadrupole couplings missed 83 measured ones of various elements, three of them Sb's, by 10% in the median."}, "notes": ["The parameters are for atoms at rest. Velocities are for the γ ray of 37.13 keV. The coupling is eQVzz, for the ground level's tabulated quadrupole moment Q of −543 mb (Stone, IAEA, INDC(NDS)-0833, 2021).", "The isomer shift is against InSb, from the density at the nucleus by a straight line that is fitted to the measured shifts of 16 sites. In our tests that line put InSb itself at +0.47 mm/s, and not at zero. How well it ranks similar crystals hasn't been tested.", "Spin–orbit coupling is left out, which can move the gradients at and beside Sb and At. In our tests it moved some heavy elements' by next to nothing, and Bi's in Bi₂Se₃ by over half.", "The remaining notes are on the crystal's structure and ground state.", "Nearly all the compounds of At from which the hull is built are copies of like elements' compounds, so a missing competing phase is likelier than usual.", "Spin–orbit coupling, left out unless a result names it, is strong in At. In our r²SCAN tests it raised four astatides' formation energies by 0.2 eV per At atom, lowered KAtF₄'s by as much, and narrowed the astatides' gaps by up to 0.9 eV.", "The gap in r²SCAN+rVV10 is typically 20 to 30% too narrow, by our tests.", "With spin–orbit coupling a gap in r²SCAN+rVV10 is usually too narrow, so it needn't be nearer the real one than the gap without."], "values": {"sites": {"Sb": {"isomer_shift_mm_per_s": 1.15, "quadrupole_coupling_mm_per_s": -1.99, "Vzz_1e21_V_per_m2": 4.55, "asymmetry": 0, "Vzz_axis": "along c"}}}, "structure": {"cell": {"a": 5.073, "c": 25.072}, "sites": [["Ba", "6c", 0, 0, 0.2623], ["Sb", "3a", 0, 0, 0], ["At", "3b", 0, 0, 0.5]], "relaxed_in": "r²SCAN+rVV10", "starting_structure": "a guess, made by putting other elements into another crystal's structure, with its cell estimated from like compounds, by learned potentials and a fit to DFT's volumes"}, "ground_state": {"method": "r²SCAN+rVV10", "program": "dft", "energy_above_hull_meV_per_atom": 0, "magnetic_order": "none"}, "notes_on_the_results": {"notes": ["By Löwdin's projections, Sb's valence shell holds 1.53 s and 4.07 p electrons, of which the p orbital along the axis of Vzz holds 1.37 electrons, and the two across it 1.35 each on average. These counts move charge from anions to cations, so they compare only between sites with like neighbours, and to about 0.03 electron. In our tests an imbalance of under 0.2 electron followed the gradient poorly. In a few test crystals an s electron was worth about −19 mm/s of shift, and a p electron +1."]}, "run_times": {"this_property": ["r²SCAN+rVV10 single point with electric field gradients (4 atoms, 242 k-points): 28 s on 4 vCPUs (Intel Xeon).", "r²SCAN+rVV10 single point (4 atoms, 242 k-points): 19 s on 4 vCPUs (Intel Xeon).", "Together these used 3.1 vCPU-minutes."]}}